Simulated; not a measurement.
{"formula": "PdPtAu14", "space_group": "Amm2", "property": "electric field gradients and quadrupole couplings", "method": {"name": "r²SCAN", "program": "dft", "known_error": "In our tests on 74 crystals, 83 quadrupole couplings of various elements lay typically 10% from the measured ones, and within 25% four times in five, though small ones can be far off."}, "notes": ["Spin–orbit coupling is left out, which can move the gradients at and beside Pt and Au. In our tests it moved some heavy elements' by next to nothing, and Bi's in Bi₂Se₃ by over half."], "caution": "Some of these results are doubtful; see the notes after them.", "values": {"sites": null}, "structure": {"cell": {"a": 9.553, "b": 5.888, "c": 9.797}, "sites": [["Pd", "2a", 0, 0, 0], ["Pt", "2a", 0, 0, 0.4999], ["Au", "2b", 0.5, 0, 0.1502], ["Au", "2b", 0.5, 0, 0.6504], ["Au", "4c", 0.2478, 0, 0.3251], ["Au", "4c", 0.2487, 0, 0.8256], ["Au", "4d", 0, 0.2493, 0.7506], ["Au", "4e", 0.5, 0.2498, 0.4005], ["Au", "8f", 0.2452, 0.2501, 0.5741]], "relaxed_in": "r²SCAN", "starting_structure": "a calculated one from the Alexandria database"}, "ground_state": {"method": "r²SCAN", "program": "dft", "energy_above_hull_meV_per_atom": 16, "magnetic_order": "none"}, "notes_on_the_results": {"notes": ["The gradients are for atoms at rest. Vzz is the tensor's principal value of largest size, in 10²¹ V/m², and η its asymmetry. C_Q is the size of eQVzz/h, for ¹⁹⁷Au, which has spin 3/2 and Q = +547 mb (Stone, IAEA, INDC(NDS)-0833, 2021). A site's number counts its element's sites in the structure's order. None is given as a value, since a gradient at Au didn't settle.", "The gradient at Au1 didn't settle, since its Vzz of about −0.57 changes by 1.14 on a coarser mesh of k-points.", "The gradient at Au2 didn't settle, since its Vzz of about +1.04 changes by 1.08 on a coarser mesh of k-points.", "At Au3, Vzz = −3.64 along its bonds to Au and Pt and η = 0.09, so ¹⁹⁷Au has C_Q = 48.1 MHz and its NQR line at 24.1 MHz. A coarser mesh of k-points changes it by 18%.", "The gradient at Au4 didn't settle, since its Vzz of about −1.43 changes by 0.57 on a coarser mesh of k-points.", "At Au5, Vzz = −6.15 towards a neighbouring Pt and η = 0.43, so ¹⁹⁷Au has C_Q = 81.4 MHz and its NQR line at 41.9 MHz.", "The gradient at Au6 didn't settle, since its Vzz of about +0.94 changes by 1.16 on a coarser mesh of k-points.", "At Au7, Vzz = −3.02 along its bonds to Au and Pt and η = 0.33, so ¹⁹⁷Au has C_Q = 39.9 MHz and its NQR line at 20.3 MHz. A coarser mesh of k-points changes it by 20%.", "By Löwdin's projections, Au3's d orbitals hold 9.77 electrons, and dxy + dx²−y² − (dxz + dyz)/2 − dz² is 0.00, with z along the axis of Vzz; Au5's d orbitals hold 9.75 electrons, and dxy + dx²−y² − (dxz + dyz)/2 − dz² is +0.02, with z along the axis of Vzz; Au7's d orbitals hold 9.77 electrons, and dxy + dx²−y² − (dxz + dyz)/2 − dz² is +0.01, with z along the axis of Vzz. These counts move charge from anions to cations, so they compare only between sites with like neighbours, and to about 0.03 electron. A positive imbalance makes Vzz more positive, but uneven p orbitals, which aren't counted, often outweigh it.", "Vzz at other sites: Pd −1.69, Pt −2.40. Vzz at Pd and Pt is unsure, since it changes much with the k-points.", "At another element's site that isn't called unsure, a coarser mesh of k-points may change the gradient by up to a quarter, or by 0.04 × 10²¹ V/m² where it is small."]}, "run_times": {"this_property": ["r²SCAN single point with electric field gradients, 2 runs (16 atoms, 800 eV cutoff): 33 s (336 k-points) and 3.9 min (847 k-points) on 16 vCPUs.", "r²SCAN single point (16 atoms, 864 k-points): 2.3 min on 16 vCPUs (Intel Xeon).", "Together these used 1.8 vCPU-hours."]}}